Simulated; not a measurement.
{"formula": "La3Rh7As4", "space_group": "C2/m", "property": "orbital make-up of the electronic states", "method": {"name": "r²SCAN, with Löwdin's projections of the states", "program": "our DFT code", "known_error": "In our tests on 61 crystals, our DFT code and VASP agreed within 0.05 eV on a centre and 1 point on a share nine times in ten, but another choice of orbitals often changes a share by 10 to 60% of itself, and typically moves a centre by 0.1 eV, or by 0.3 for an early metal's d and 0.7 for a metal's p."}, "notes": ["Our DFT code projects the states on free atoms' orbitals, made orthogonal by Löwdin's method, and our own script averages over energy, so counts and shares are approximate.", "A shell's centre is the mean energy of the middle 80% of its filled states, over all its element's atoms, and its marks are the means around their 10% and 90% points. Its count includes its share of the bonds, so a formally empty shell has one too.", "Energies are from the Fermi level, and states are counted down to −12 eV, or −17 for La 5d, As 4s and As 4p. A shell may have gaps between its marks, so its centre is a mean and needn't be a level. Weight in a distant band can pull a mark far out, and the centre too.", "Densities of states are of both spins, and are converged to about 5%, except beside narrow peaks and in dips. Those at the Fermi level are averaged over about 0.1 eV, so beside a steep edge they take in its tail.", "The rest of the states lies in shells that aren't named, such as most elements' outer s, or in no orbital, as between the atoms. Most metals' empty p shells aren't projected on, so their neighbours' counts and shares take in part of that weight.", "The d shell of La is wide enough to take in part of the neighbours' states, so its weight in the filled states and at the Fermi level can be too high.", "The f shell of La is empty in the free atom, so its count is mixed in from other states, and its weight in the filled states and at the Fermi level depends much on the projection."], "values": {"filled_shells": {"La 5d": {"electrons_per_atom": 2.2, "centre_eV": -3.0, "lower_mark_eV": null, "upper_mark_eV": -0.6}, "La 4f": {"electrons_per_atom": 0.2, "centre_eV": -2.07, "lower_mark_eV": -4.7, "upper_mark_eV": -0.4}, "Rh 4d": {"electrons_per_atom": 8.3, "centre_eV": -2.48, "lower_mark_eV": -4.7, "upper_mark_eV": -1.0}, "As 4s": {"electrons_per_atom": 1.5, "centre_eV": -11.9, "lower_mark_eV": -12.3, "upper_mark_eV": -8.1}, "As 4p": {"electrons_per_atom": 3.4, "centre_eV": -4.35, "lower_mark_eV": -5.8, "upper_mark_eV": -1.2}}, "states_at_the_fermi_level_per_eV_per_atom": 0.64, "mean_states_per_eV_per_atom_in_ranges_from_the_fermi_level": {"−1.5 to 0 eV": 0.88, "−0.3 to 0 eV": 0.59, "0 to 0.3 eV": 0.57, "0 to 1.5 eV": 0.5}, "shares_at_the_fermi_level_percent": {"Rh 4d": 57, "As 4p": 19, "La 5d": 14, "La 4f": 3, "As 4s": 1, "the rest": 7}, "states_at_the_fermi_level_per_eV_per_atom_of_its_element": {"La 5d": 0.4, "La 4f": 0.08, "Rh 4d": 0.73, "As 4s": 0.018, "As 4p": 0.42}}, "structure": {"cell": {"a": 15.747, "b": 4.122, "c": 9.624, "beta": 125.79}, "sites": [["La", "2a", 0, 0, 0], ["La", "4i", 0.3327, 0, 0.3385], ["Rh", "2c", 0, 0, 0.5], ["Rh", "4i", 0.1684, 0, 0.4231], ["Rh", "4i", 0.3011, 0, 0.958], ["Rh", "4i", 0.494, 0, 0.7287], ["As", "4i", 0.1107, 0, 0.8321], ["As", "4i", 0.3342, 0, 0.7226]], "relaxed_in": "r²SCAN", "starting_structure": "a calculated one from the Alexandria database"}, "ground_state": {"method": "r²SCAN", "program": "our DFT code", "energy_above_hull_meV_per_atom": 54, "magnetic_order": "none"}, "notes_on_the_results": {"notes": ["Part of La 5d lies far down, among the s bands, which pull its lower mark down to −8.2 eV, so that isn't given as a value.", "Within 1.5 eV of the Fermi level the density of states, per eV and atom and averaged over about 0.1 eV, is highest (1.50) at −1.45 eV. Within 1.5 eV of the Fermi level it is lowest (0.24) at +1.35 eV."]}, "run_times": {"this_property": ["Our DFT code, r²SCAN single point with density of states (14 atoms, 9×9×9 k-mesh, 17×17×17 k-mesh for the density of states): 4.2 min on 16 vCPUs (AMD EPYC)."]}}